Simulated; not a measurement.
{"formula": "In2IrO6", "space_group": "P4_2/mnm", "property": "magnetic ordering temperature, exchange couplings and magnons", "method": {"name": "r²SCAN fit to collinear orders' energies, with a classical Monte Carlo", "program": "The DFT code and UppASD 6.0.2", "known_error": "On insulators in our tests, it came within a quarter of the measured ordering temperature for 8 of 17, and was mostly too high."}, "notes": ["These values belong to the calculated collinear order, which may well not be the real one, and another order would have others.", "The couplings are from the energies of collinear orders, with the relaxed crystal held. 10 runs were made, in cells of up to 36 atoms. The k-meshes have 36 to 72 points.", "The Curie–Weiss temperature is much rougher than an ordering temperature, and can have the wrong sign where couplings compete.", "A coupling's neighbours are the number of such pairs that an atom of its first site has, on average.", "With the same couplings, quantum spins S would have mean-field and Curie–Weiss temperatures (S + 1)/S times as large as these classical ones.", "The values leave out spin–orbit coupling.", "The remaining notes are on the crystal's structure and ground state.", "The ground state's band edges weren't searched for again with spin–orbit coupling, so its gap with that may be too wide. The ground state's two gaps alone don't show whether spin–orbit coupling has inverted the bands.", "The magnetic orders were compared without spin–orbit coupling, which is strong on Ir, and can change which is lowest.", "r²SCAN can choose the wrong magnetic order, or give one to a crystal that really has none."], "caution": "Some of these results are doubtful; see the notes after them.", "structure": {"cell": {"a": 4.741, "c": 9.828}, "sites": [["In", "4e", 0, 0, 0.3317], ["Ir", "2a", 0, 0, 0], ["O", "4f", 0.2787, 0.2787, 0], ["O", "8j", 0.3131, 0.3131, 0.3476]], "relaxed_in": "r²SCAN", "starting_structure": "a calculated one from the Alexandria database"}, "values": {"neel_temperature_K": 41, "mean_field_temperature_K": 97, "curie_weiss_temperature_K": -49, "model_keeps_the_order": true, "magnon_bandwidth_meV": 61, "fastest_magnon_speed_km_per_s": 31, "mean_spins_with_what_they_induce_μB": {"Ir": 1.0}, "chief_couplings": [{"pair": "Ir–Ir", "distance_Å": 4.74, "neighbours": 4, "spins": "opposed", "J_meV": -6.25}, {"pair": "Ir–Ir", "distance_Å": 5.95, "neighbours": 8, "spins": "half opposed", "J_meV": 1.54}]}, "ground_state": {"method": "r²SCAN", "program": "dft", "energy_above_hull_meV_per_atom": 62, "magnetic_order": "antiferromagnetic"}, "notes_on_the_results": {"notes": ["They are fitted to E = −Σ J e·e over pairs of unit vectors, so a positive J favours parallel spins. There are 3 couplings, out to 6.7 Å, which take in those of longer bonds. Of the couplings, 1 is too small to tell from none, and taken as none. The fit misses the energies by 0.59 meV per spin, where those energies span 31 meV per spin. So large a misfit could hide weak couplings that matter, so the results are rough.", "All of one atom's couplings add up to: Ir +25.0 meV. In such a sum each counts as positive where it favours this order. In the model, parallel spins lie 19 meV per spin above this order, with the structure held.", "In the model this order is stable against every small turn, so no spiral, canting or other order lies lower.", "In one direction its order has next to no stiffness, since its layers or chains are hardly coupled or since couplings cancel, and a lone layer or chain of such spins never quite orders. So the Monte Carlo's figure is only an estimate: the temperature at which the order spreads across the finite sample that was simulated, or across one of its layers. Whether and where the real crystal orders would depend on its anisotropy and on quantum fluctuations, which are left out.", "The magnons are from linear spin-wave theory without anisotropy. The lowest branch's long waves travel at up to 23 km/s. Another branch, with little or no gap, reaches 31 km/s, by the same theory in our own scripts. The second is taken as the magnons' speed.", "The remaining notes are on the crystal's structure and ground state.", "Without a U, the gap in r²SCAN of a compound with moments on an open d shell can be several times too narrow."]}, "run_times": {"this_property": ["r²SCAN single point, 5 runs (36 atoms, spin-polarised): from 13 s (36 k-points) to 29 s (54 k-points) on 16 vCPUs (AMD EPYC), summing to 99 s.", "r²SCAN single point, 5 runs (spin-polarised): from 17 s (18 atoms, 72 k-points) to 41 s (36 atoms, 36 k-points) on 4 vCPUs (AMD EPYC), summing to 2.2 min.", "UppASD, classical Heisenberg Monte Carlo temperature scan with the model's ground state and spin waves (4 spins and 24 couplings per cell, supercells of some thousands of spins): 66 s on 16 vCPUs (AMD EPYC).", "Together these used 53 vCPU-minutes."]}}